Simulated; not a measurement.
{"formula": "K2NaMgF6", "space_group": "Fm-3m", "property": "electric field gradients and quadrupole couplings", "method": {"name": "r²SCAN", "program": "dft", "known_error": "In our tests on 74 crystals, none a known magnet or with a U, 83 quadrupole couplings lay typically 10% from the measured ones, but small ones can be far off, and in four salts with nearly degenerate d orbitals Fe's Mössbauer splittings were mostly 1.6 to 3 times too large."}, "notes": ["The gradients are for atoms at rest. Vzz is the tensor's principal value of largest size.", "The gradients are those of the magnetic state, whose order, uneven filling of the orbitals or slight distortion can give a site a gradient or an asymmetry that the structure's symmetry forbids. Where it makes a site's atoms differ, the largest is given.", "The remaining notes are on the crystal's structure and ground state.", "r²SCAN can give a metal moments that are too large, or that the real one lacks, and can choose the wrong order."], "caution": "The crystal's structure or ground state is in some doubt; see the notes after the results.", "structure": {"cell": {"a": 8.298}, "sites": [["K", "8c", 0.25, 0.25, 0.25], ["Na", "4a", 0, 0, 0], ["Mg", "4b", 0.5, 0.5, 0.5], ["F", "24e", 0.2647, 0, 0]], "relaxed_in": "r²SCAN", "starting_structure": "a calculated one from the Alexandria database"}, "values": {"sites": {"K": {"Vzz_1e21_V_per_m2": 0.0}, "Na": {"Vzz_1e21_V_per_m2": 0.0}, "Mg": {"Vzz_1e21_V_per_m2": 0.0}, "F": {"Vzz_1e21_V_per_m2": -2.96, "asymmetry": 0.0, "Vzz_axis": "along ⟨100⟩ (towards a neighbouring Mg)"}}}, "ground_state": {"method": "r²SCAN", "program": "dft", "energy_above_hull_meV_per_atom": 64, "magnetic_order": "ferromagnetic", "kind_of_order_is_decided_in_this_method": false}, "notes_on_the_results": {"notes": ["Among the atoms of F, Vzz lies along 3 different directions.", "By Löwdin's projections, F's p orbital along the axis of Vzz holds 1.95 electrons, and the two across it 1.89 each on average. These counts move charge from anions to cations, so they compare only between sites with like neighbours, and to about 0.03 electron. In our tests an imbalance of under 0.2 electron followed the gradient poorly.", "The remaining notes are on the crystal's structure and ground state.", "The magnetic order is undecided, since the lowest states are too close to rank with confidence.", "The crystal's carriers and moments are those of holes in its anions' p bands. A functional without exact exchange spreads such holes too far, and so can a hybrid on the same symmetric structure. A real crystal would probably trap them, on single anions or in bonds between two, and not be a magnetic metal."]}, "run_times": {"this_property": ["r²SCAN single point with electric field gradients, 2 runs (10 atoms, spin-polarised): 15 s (11×11×11 k-mesh) and 18 s (14×14×14 k-mesh) on 16 vCPUs (Intel Xeon).", "r²SCAN single point (10 atoms, 864 k-points, spin-polarised): 44 s on 4 vCPUs (Intel Xeon).", "Together these used 12 vCPU-minutes."]}}